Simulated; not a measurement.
{"formula": "Ce7Ni3", "space_group": "P6_3mc", "property": "the elastic constants, and the bulk, shear and Young's moduli", "method": {"name": "small strains, starting from the crystal as relaxed in vdW-DF3-opt2", "program": "VASP 6.6.1", "run_in": "vdW-DF3-opt2", "as_run": ["VASP strained the relaxed crystal, in vdW-DF3-opt2."], "in_general": "The cell is strained slightly along each independent direction, its atoms are relaxed, and the elastic constants are read from the stresses, in the ground state's own method and magnetic order. The moduli are Hill's means for a dense polycrystal at 0 K. They say how a perfect crystal gives at first, and nothing of when it yields or breaks. Our DFT code, VASP or ABINIT gives the forces and stresses, and our own scripts fit the constants to them. Outside our DFT code they also relax the atoms, and they correct VASP's stress for its cutoff."}, "notes": ["VASP strained the relaxed crystal, in vdW-DF3-opt2."], "structure": {"cell": {"a": 9.423, "c": 5.919}, "sites": [["Ce", "2b", "1/3", "2/3", 0], ["Ce", "6c", 0.1298, 0.8702, 0.1751], ["Ce", "6c", 0.4588, 0.5412, 0.4473], ["Ni", "6c", 0.1872, 0.8128, 0.7206]], "relaxed_in": "vdW-DF3-opt2", "starting_structure": "a measured one from the Crystallography Open Database"}, "values": {"bulk_modulus_in_GPa": null, "shear_modulus_in_GPa": null, "Young's_modulus_in_GPa": null}, "notes_on_the_results": {"notes": ["Stiffness: no result. A strained cell's calculation didn't finish."]}, "run_times": {"this_calculation": ["The learned potential PET-OMat, finite-difference Hessian to precondition DFT's relaxation, 3 runs (20 atoms): 11 to 13 s each on 4 vCPUs (AMD EPYC), summing to 35 s.", "VASP, vdW-DF3-opt2 relaxation in a fixed cell for the elastic constants, 2 runs (20 atoms, 360 k-points, 3 steps): 58 to 60 min each on 32 vCPUs (AMD EPYC).", "VASP, vdW-DF3-opt2 relaxation in a fixed cell for the elastic constants, unfinished (20 atoms, 360 k-points): 5.0 h on 32 vCPUs (AMD EPYC).", "Together these used 223 vCPU-hours."]}}